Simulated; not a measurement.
{"formula": "Cu2ZnSiSeS3", "space_group": "Cm", "property": "surface energy and band edges", "of": {"face": "(0 1 0)", "termination": "CuS, with ZnSiSeS at 1.74 Å beneath it as cut"}, "method": {"name": "r²SCAN on a slab, with HSE06 for the band edges that are marked so", "program": "dft", "known_error": "In our tests on ten faces, ionisation energies were on average 0.4 eV off in HSE06 and 0.8 in r²SCAN, and up to 1.1 and 1.7 too low (MgO), and seven faces' affinities 0.3 and 0.4 eV off on average, and up to 0.9 and 1.2; the surface energy is untested."}, "notes": ["The cut breaks 5.0 Cu–S (2.28 Å), 5.0 Cu–Se (2.42 Å) and 5.0 Zn–S (2.37 Å) bonds per nm², for the two new faces together.", "The slab is bare and stoichiometric. A learned potential (PET-OMat) chose its cut and starting positions, from which r²SCAN relaxed it, with its middle held. A reconstruction may have been missed.", "The remaining notes are on the crystal's structure and ground state.", "r²SCAN puts Cu's and Ag's filled d levels too high, so such a compound's gap is typically 0.6 to 1.1 eV too narrow, and can close."], "structure": {"cell": {"a": 7.52, "b": 7.457, "c": 6.494, "beta": 125}, "sites": [["Cu", "4b", 0, 0.2341, 0], ["Zn", "2a", 0.4942, 0, 0.4802], ["Si", "2a", 0.9834, 0, 0.4815], ["Se", "2a", 0.3543, 0, 0.7406], ["S", "2a", 0.8759, 0, 0.7255], ["S", "4b", 0.3677, 0.2673, 0.2394]], "relaxed_in": "r²SCAN", "starting_structure": "a calculated one from the Open Quantum Materials Database", "slab": {"atoms": 40, "thickness_A": 18.6, "surface_cell": {"a": 6.49, "b": 6.54, "gamma": 109.5}}}, "values": {"surface_energy_J_per_m2": 0.6, "ionisation_energy_eV": 5.55, "electron_affinity_eV": 4.11, "ionisation_energy_hse06_eV": 6.19, "electron_affinity_hse06_eV": 3.92, "gap_at_face_eV": 1.44, "tensile_surface_stress_averaged_over_directions_N_per_m": 0.3, "outer_atoms_move_out_from_slab_middle_A": {"S": 0.17, "Cu": -0.55}}, "ground_state": {"method": "r²SCAN", "program": "dft", "energy_above_hull_meV_per_atom": 10, "magnetic_order": "none"}, "run_times": {"this_property": ["The learned potential PET-OMat, first guess at the structure, which DFT may not use (8 atoms): 8 s on 4 vCPUs (AMD EPYC).", "The learned potential PET-OMat, screening and relaxations of candidate slabs, 3 runs (at most 128 atoms): from 33 s (1 face) to 3.2 min (14 faces) on 16 vCPUs, summing to 4.9 min.", "r²SCAN single point, 9 runs: from 11 s (16 atoms, 72 k-points) to 1.9 min (80 atoms, 12 k-points, cell with vacuum) on 16 vCPUs (AMD EPYC), summing to 6.6 min.", "r²SCAN single point, 5 runs: from 11 s (8 atoms, 80 k-points) to 60 s (24 atoms, 16 k-points, cell with vacuum) on 4 vCPUs (AMD EPYC), summing to 2.3 min.", "r²SCAN relaxation in a fixed cell, 6 runs (cell with vacuum): from 23 s (24 atoms, 16 k-points, 4 steps) to 95 s (80 atoms, 6 k-points, 7 steps) on 16 vCPUs (AMD EPYC), summing to 4.5 min.", "r²SCAN single point with band energies, 3 runs (cell with vacuum): from 57 s (40 atoms, 16 k-points, bands at 20 k-points) to 3.5 min (80 atoms, 12 k-points, bands at 17 k-points) on 16 vCPUs (AMD EPYC), summing to 5.7 min.", "r²SCAN single point with band energies, 2 runs (8 atoms, bands at 1 k-point): 9 s (60 k-points) and 12 s (100 k-points) on 4 vCPUs (AMD EPYC).", "HSE06 single point with band energies (8 atoms, 100 k-points, bands at 3 k-points): 23 s on 16 vCPUs (AMD EPYC).", "HSE06 single point, 3 runs (cell with vacuum): from 4.9 min (24 atoms, 4 k-points) to 26 min (48 atoms, 4 k-points) on 16 vCPUs (AMD EPYC), summing to 36 min.", "Together these used 16 vCPU-hours.", "These runs were for 3 cuts of its faces together."]}}